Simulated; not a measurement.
{"what": "Modifying a surface, as before an etch: added Cl, on bare β-Si₃N₄(10-10)", "coverage": "12 Cl atoms in the cell, which is 9.1 per nm², or 2 for each (1×1) cell of the unreconstructed face", "series": "The coverage changes, through 2, 4, 6, 8, 12 and 18 in the cell.", "method": "Plane-wave PAW DFT in our DFT code, with a smooth cutoff centred on 570 eV, a Γ-centred 2×2 mesh, a dipole correction, and Gaussian smearing of 0.02 eV, extrapolated to zero. Slabs and gases were relaxed in r²SCAN+rVV10. RPBE, rev-vdW-DF2 and HSE06 are single points on the r²SCAN+rVV10 structures and lattice, and of those only rev-vdW-DF2 has dispersion. The cell keeps the untreated lattice, so a modified layer can be strained. Energies have no zero-point, thermal or spin–orbit terms, and none is a barrier. Each slab's energy had a search for lower electronic states, spin-polarised ones included (a lighter one in HSE06). Each gas is the lowest of a few shapes, in each functional's own lowest spin, which needn't be the measured ground state.", "starting_surface": "H₁₂N₄₈Si₃₆, over 132.4 Å². The slab was cut from the bulk crystal, with six planes of Si. Its lowest layers are held at the bulk's places, and their cut bonds are capped with H. Its top was annealed with the learned potential PET-MAD-S 1.6, and r²SCAN+rVV10 then chose among several forms. This is the cleaved face, on which half of the threefold Si atoms have sunk towards a fourth N. It has states in the gap.", "search": "Basin hopping with short anneals, on the learned potentials PET-MAD-XS and PET-MAD-S (1.6), which have no spin, tried 16,780 structures, with the added atoms on the surface, in its bonds and beneath it. From the lowest, 200 more were tried on another learned potential. The lowest structures at a neighbouring coverage (after a further search) were also tried here, first on a learned potential. The surface's own atoms could move, but none was added or lost. A structure didn't count if a molecule had come off, if two like added atoms had bonded, if one lay among the held atoms, or if it stood over 6 Å above the starting top. DFT calculated 20 of them and relaxed 2, with PET-MAD-S choosing the optimiser's steps. The lowest in this cell needn't be the real surface's form, nor one that it can reach.", "known_errors": "This surface's values haven't been checked against measurements. On elemental metals, r²SCAN+rVV10 overbound 14 measured adatoms by a mean 12% of their bonds (0.41 eV), and RPBE erred by 5%. Against nine measured enthalpies of reactions among main-group gases, the bare electronic energies were off by a mean 2% (0.16 eV) in r²SCAN+rVV10, 8% in RPBE, 5% in rev-vdW-DF2 and 2% in HSE06. Against four of tungsten's fluorides, which also lack spin–orbit coupling, r²SCAN+rVV10 overbound by a mean 7% (0.9 eV). Removal energies haven't been checked against measurements, and aren't etch rates. They can jump by several eV between coverages, with how well the hole heals. Of about 1,600 whose remaining atoms another calculation also reached, a fifth were over 10% lower with the rest in its lowest known form. RPBE's removal energies can be far below the others'. In one test each on Si, TiN and HfO₂, relaxing the slabs in RPBE at its own volume raised them by 1, 5 and 19% (up to 0.65 eV), which closed under a fifth of that difference. A second search, twice as hard and from another seed, ended over 0.05 eV a cell above or below the first in 3 of 78 plain overlayers, and in 33 of 76 rebuilt layers. Those 33 differed by a median 3% of the mean reaction energy (0.04 eV), and four by over 10%. On the same structures and one k-point, VASP differed from our DFT code by a mean 0.7% in both 173 reaction energies (0.01 eV) and 100 removal energies (0.03 eV). Lower structures can still have been missed. A rebuilt layer's shift of levels depends on the structure that its search ended in, which all the methods share. In 76 such layers a second search moved it by a mean 22% (0.24 eV) in r²SCAN+rVV10, and by up to 2 eV, with a change of sign. It moved 78 plain overlayers' shifts by a mean 4%, and seven of those by 0.05 to 0.5 eV.", "lowest_structure_in_r²SCAN+rVV10": "Back bonds broken in the cell: 3. Added atoms that lie beneath a neighbour: 0.", "reaction_energies_eV (negative is downhill)": [{"reaction": "1/2 Cl₂(g) → Cl(surface)", "mean_from_the_starting_surface": {"r²SCAN+rVV10": -1.72, "RPBE": -1.15, "rev-vdW-DF2": -1.59, "HSE06": -1.5}, "methods_on_its_sign": "they agree", "mean_from_8_to_12_in_the_cell": {"r²SCAN+rVV10": -0.64, "RPBE": 0.21, "rev-vdW-DF2": -0.52, "HSE06": -0.31}}, {"reaction": "Cl(g) → Cl(surface)", "mean_from_the_starting_surface": {"r²SCAN+rVV10": -3.03, "RPBE": -2.44, "rev-vdW-DF2": -3.01, "HSE06": -2.81}, "methods_on_its_sign": "they agree"}, {"reaction": "HCl(g) → Cl(surface) + 1/2 H₂(g)", "mean_from_the_starting_surface": {"r²SCAN+rVV10": -0.76, "RPBE": -0.24, "rev-vdW-DF2": -0.73, "HSE06": -0.52}, "methods_on_its_sign": "they agree"}], "taking_off_an_atom": {"about": "The energy to take one atom of the surface into the gas, alone or with ligands from within 5 Å. PET-MAD-S ranked up to 12 unlike atoms that have enough within that reach, mostly with only their own and the nearest others, and DFT relaxed what the easiest of those left behind. That had no further search, so each value is an upper bound on its reaction's energy in this cell. A lone atom was taken from a modified site. Bonds and moves are net changes, since a like atom can drop into the hole. Only these products were tried.", "from_this_surface": [{"leaves_as": "SiCl₄(g)", "its_unpaired_electrons_in_r²SCAN+rVV10": 0, "energy_eV": {"r²SCAN+rVV10": 4.71, "RPBE": 1.22, "rev-vdW-DF2": 4.25, "HSE06": 3.81}, "methods_on_the_sign": "they agree", "bonds_cut": {"Si–N": 4, "Cl–N": 3, "Si–Cl": 1}, "net_bonds_gained_by_the_rest": {"N–N": 2}, "its_ligands": "It had none of its 4 ligands, and took 4 from other atoms.", "atoms_tried": 6, "largest_move_of_the_rest_Å": 1.89}]}, "the_modified_layer": {"about": "All in r²SCAN+rVV10, as means over each group. For the surface's own atoms, two numbers are the values before and after the modification. Bonds are judged by distance. A back bond joins two of the starting surface's atoms, other than H and terminal groups, and counts as broken once it's 25% longer or another atom has gone into it. ICOHP (more negative for a stronger covalent bond, and not a bond energy) and the bond order ICOBI come from our DFT code's own, still provisional projection, and compare only between bonds of the same elements. Bader's charges are left out where their basins are in doubt. Löwdin's depend on the projection, and show only trends.", "added_atoms": [{"atoms": "6 Cl, bonded to 1 N", "height_over_those_Å": 1.66, "Bader_charge_e": 0.06, "Löwdin_charge_e": 0.14, "Cl–N": {"length_Å": 1.723, "ICOHP_eV": -7.61, "ICOBI": 0.95}}, {"atoms": "6 Cl, bonded to 1 Si", "height_over_those_Å": 2.0, "Bader_charge_e": -0.78, "Löwdin_charge_e": -0.21, "Cl–Si": {"length_Å": 2.03, "ICOHP_eV": -7.94, "ICOBI": 0.9}}], "lowest_and_highest_added_atom_over_the_starting_top_Å": [1.55, 2.53], "mean_distance_to_the_nearest_like_added_atom_Å": {"Cl": 2.93}, "the_surface's_atoms": [{"atoms": "6 N, bonded to 1 Cl of the added atoms", "rise_Å": -0.1, "Bader_charge_e": [-2.28, -1.69], "change_of_Löwdin_charge_e": 0.22, "back_bonds_an_atom": {"before": 2.0, "kept": 2.0}, "kept_back_bonds": {"to": "Si", "length_Å": [1.614, 1.726], "ICOHP_eV": [-10.63, -8.22], "ICOBI": [1.145, 0.775]}}, {"atoms": "6 Si, bonded to 1 Cl of the added atoms", "rise_Å": 0.78, "Bader_charge_e": [3.12, 3.18], "change_of_Löwdin_charge_e": -0.11, "back_bonds_an_atom": {"before": 3.5, "kept": 3.0, "broken": 0.5}, "kept_back_bonds": {"to": "N", "length_Å": [1.666, 1.728], "ICOHP_eV": [-9.27, -7.99], "ICOBI": [0.964, 0.787]}}], "broken_back_bonds_in_the_cell": 3}, "levels_eV": {"about": "The edges are the highest filled and lowest empty levels on the mesh, from the vacuum over the top face. The whole slab's are often states of its untreated back, so the upper half's take only levels with a third or more of their weight above about the starting slab's middle, and can jump by 1 eV or more as a level crosses that share. They are a thin slab's, which may be surface states, and aren't the bulk's ionisation energy or electron affinity.", "edges": {"r²SCAN+rVV10": {"before": {"whole_slab": [-5.14, -3.24], "upper_half": [-5.14, -3.24]}, "after": {"whole_slab": [-5.6, -2.67], "upper_half": [-5.6, -2.67]}}, "HSE06": {"before": {"whole_slab": [-5.7, -2.94], "upper_half": [-5.7, -2.94]}, "after": {"whole_slab": [-6.23, -2.16], "upper_half": [-6.23, -2.16]}}}, "rise_of_the_vacuum_level_over_the_held_atoms'_potential": {"r²SCAN+rVV10": 0.04, "RPBE": 0.07, "rev-vdW-DF2": -0.03, "HSE06": -0.01}}, "other_structures": {"others_that_r²SCAN+rVV10_relaxed_to_within_0.01_to_0.2_eV_a_cell": 1}, "structure": {"about": "Relaxed in r²SCAN+rVV10, in Cartesian Å, and without its 36 deepest atoms.", "cell": [[11.558, 0.0, 0.0], [-1.572, 11.451, 0.0], [0.0, 0.0, 26.0]], "added": ["Cl 1.42 9.30 10.91", "Cl 5.79 5.49 10.91", "Cl 10.17 1.67 10.91", "Cl 3.22 6.95 10.79", "Cl 7.60 3.13 10.79", "Cl -1.16 10.77 10.79", "Cl 5.03 10.62 9.94", "Cl 9.40 6.80 9.94", "Cl 2.22 2.98 9.94", "Cl 4.45 1.12 9.93", "Cl 7.26 8.76 9.93", "Cl 0.07 4.94 9.93"], "others": ["Si 1.36 9.27 8.88", "Si 5.74 5.45 8.88", "Si 10.11 1.63 8.88", "Si 3.51 7.31 8.82", "Si 7.89 3.50 8.82", "Si -0.86 11.13 8.82", "N 5.15 6.99 8.37", "N 9.52 3.17 8.37", "N 0.77 10.81 8.37", "N 2.96 8.88 8.36", "N 0.16 1.25 8.36", "N 7.34 5.06 8.36", "N 4.78 11.01 8.28", "N 9.16 7.19 8.28", "N 1.98 3.37 8.28", "N 6.97 9.11 8.27", "N -0.21 5.29 8.27", "N 4.17 1.48 8.27", "N 9.06 0.45 8.17", "N 0.30 8.08 8.17", "N 4.68 4.26 8.17", "N 6.87 2.35 8.05", "N 9.67 9.98 8.05", "N 2.49 6.17 8.05", "Si 7.42 0.77 7.67", "Si 10.22 8.40 7.67", "Si 3.04 4.58 7.67", "Si 8.03 10.32 7.66", "Si 0.85 6.51 7.66", "Si 5.23 2.69 7.66", "Si 6.05 8.01 7.31", "Si 10.43 4.19 7.31", "Si 3.25 0.37 7.31", "Si 3.86 9.91 7.31", "Si 8.24 6.09 7.31", "Si 1.06 2.27 7.31", "N 2.74 10.83 6.36", "N 7.12 7.01 6.36", "N -0.06 3.19 6.36", "N 4.93 8.92 6.35", "N 9.31 5.10 6.35", "N 2.13 1.29 6.35", "N 7.25 0.59 5.95", "N 10.06 8.22 5.95", "N 2.88 4.41 5.95", "N 7.86 10.14 5.94", "N 0.68 6.33 5.94", "N 5.06 2.51 5.94", "Si 6.14 1.52 5.00", "Si 6.75 11.06 5.00", "Si 3.95 3.42 5.00", "Si 8.94 9.15 5.00", "Si -0.43 7.24 5.00", "Si 1.76 5.33 5.00", "Si 2.61 10.73 4.63", "Si 4.80 8.82 4.63", "Si 2.00 1.19 4.63", "Si 6.99 6.91 4.63", "Si 9.18 5.00 4.63", "Si -0.19 3.10 4.63"]}, "run_times": ["r²SCAN+rVV10 relaxation of the starting surface in our DFT code, with other functionals' single points (96 atoms): 328 s on 16 vCPUs (AMD EPYC).", "r²SCAN+rVV10 relaxations of a gas in our DFT code, with other functionals' single points, 5 runs (1 to 5 atoms): 29 to 291 s each on 8 vCPUs (AMD EPYC).", "relaxations with the treatment undone, on the learned potential PET-MAD-S (1.6): 24 s on 16 vCPUs (AMD EPYC 9755).", "HSE06 single points in our DFT code, from r²SCAN+rVV10's states, 2 runs (96 to 103 atoms): 635 to 2,536 s each on 32 vCPUs (Intel Xeon).", "basin hopping on the learned potentials PET-MAD-XS and PET-MAD-S (1.6), 3 runs (108 atoms): 2,347 to 3,095 s each on 16 vCPUs (AMD EPYC, Intel Xeon).", "random changes to structures, with no calculation: 8 s on 4 vCPUs (AMD EPYC).", "relaxations with a learned potential, and not DFT, 2 runs (108 atoms): 1 to 13 s each on one shared H100.", "r²SCAN+rVV10 relaxations of a coverage's candidates in our DFT code, with other functionals' single points (108 atoms): 1,211 s on 16 vCPUs (AMD EPYC).", "r²SCAN+rVV10 relaxations of the surfaces that products leave behind, in our DFT code, with other functionals' single points (103 atoms): 2,236 s on 16 vCPUs (Intel Xeon)."]}